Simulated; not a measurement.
{"subject": "Diffusion of one Mo adatom on Mo(100)", "series": ["Adatoms on Mo(100), in which the adatom changes", "Mo adatoms on metals' bcc (100) faces, in which the substrate's metal changes", "Metals' own adatoms on metals' bcc (100) faces, in which the metal changes"], "substrate": "The cell has Mo₉₆ and one adatom, in 12.52 × 12.52 Å at 90°, and is 23.3 Å high. It was cut from the bcc crystal (a = 3.130 Å in PBEsol), and its lowest 32 atoms are held. The clean slab was relaxed in each semilocal method, also from one random shake, which found nothing lower by over 0.02 eV. No other reconstruction was tried, whatever the real face does.", "method": {"PBEsol": "Plane-wave PAW in the DFT code, with a cutoff of 420 eV (the middle of a smooth one), 3 × 3 k-points centred on Γ, Gaussian smearing of 0.15 eV extrapolated to zero, and a dipole correction. Sites and saddles were run without spin, unless a test of each found a lower magnetic state. Each site and saddle is converged to 0.03 eV/Å on DFT's own forces, and each saddle's DFT curvature along its path is negative or nearly zero, unless a doubt says otherwise. Forces had an SCF tolerance of 1e-6 eV an atom, which is looser than the default. Each energy had the default, and the program's search for lower electronic states. In a magnetic slab that search keeps the order of the slab's moments.", "r²SCAN+rVV10": "Converged in the same way at its own lattice constant (+0.4%), with a cutoff of 450 eV. PBEsol's points didn't give its barriers, so it had a search of its own, from those paths.", "RPBE": "Converged in the same way at its own lattice constant (+1.4%), with a cutoff of 420 eV. Its points began at PBEsol's, and it had no search of its own for other sites or paths.", "search": "The learned potential PET-MAD-S v1.6.0, corrected to this case's 96 PBEsol points, proposed the structures. From 9 unlike places it found 2 sites and traced 7 paths between sites, and 6 exchanges with one surface atom, of which DFT followed the lowest if it came within about 0.6 eV of the hops. Every energy here is DFT's, but which sites a saddle joins, and the stability of each point in other directions, rest on that corrected potential.", "left_out": "The energies have no zero-point or thermal part, and no spin–orbit coupling. The cell is neutral, and the surface has no defects but those named."}, "known_errors": ["Against 87 measured barriers on flat faces, mostly of metals, r²SCAN+rVV10's median error is 26% (0.08 eV), more often too high than too low, which misses our mark of 20%. Between cases that share an adatom or a substrate and differ by over 0.1 eV, it has the right order in 169 of 186 pairs, with a mean error of 47% of the mean difference. The measurements have errors too, and those of different laboratories sometimes differ severalfold. On the 67 that all three have, the median errors are 25% in r²SCAN+rVV10, 26% in PBEsol and 19% in RPBE.", "Against 26 measured adsorption energies of metal atoms, nearly all on metals, r²SCAN+rVV10's median error is 26% (0.53 eV; always guessing the measured median gives 15%), and it binds too strongly in 21. That misses our mark of 10%.", "A harder search from other starts, begun on another potential, was made for 24 random cases of this sort. It changed none of 31 barriers by over 0.03 eV, and 2 more had a value in only one of the searches. Rearranged structures are only met by chance, and it met one over 0.1 eV below the usual search's lowest in 1 of those cases. In one its lowest site was 1.6 eV (20%) higher.", "In 15 random cases on flat metals, two more layers with a finer k-mesh and more vacuum changed barriers by a mean of 0.01 eV (2% of their mean size) and at most 0.03 eV, and adsorption energies by a mean of 0.04 eV (1% or less of their mean size) and at most 0.14 eV. In 1 case the larger cell gave no barrier. In one more the two cells' lowest sites were unlike structures, 2.8 eV apart.", "In 11 random cases on flat metals, a wider cell changed barriers by a mean of 0.01 eV (3% of their mean size) and at most 0.07 eV, and adsorption energies by a mean of 0.04 eV (1% of their mean size) and at most 0.11 eV. In one more the two cells' lowest sites were unlike structures, 1.1 eV apart."], "meanings": "An adsorption energy is from the clean slab and the free atom, and is negative where the atom binds. A barrier for hopping is the highest saddle on the lowest route that was found from the adatom's lowest site to a copy of it, less that site's energy. A structure counts as rearranged, and not as a site, if an atom of the slab has left its place, or if the adatom lies over 2 Å below where it would touch the slab from above (by covalent radii). In an exchange the adatom takes a surface atom's place, and that atom becomes the adatom. Its barrier also counts from the lowest site.", "doubts": ["Some of these results are doubtful; see the notes after them."], "energies_eV": {"barrier for hopping, in the easiest direction": {"PBEsol": 1.322, "r²SCAN+rVV10": 1.264, "RPBE": 1.335}, "barrier for exchange with a surface atom": {"PBEsol": 1.539, "r²SCAN+rVV10": 1.541, "RPBE": 1.562}, "adsorption energy": {"PBEsol": -6.942, "r²SCAN+rVV10": -5.583, "RPBE": -5.5}}, "agreement_between_methods": ["The barrier for hopping spans 0.071 eV among these 3 methods, or 5% of their mean size.", "The adsorption energy spans 1.442 eV among these 3 methods, or 24% of their mean size.", "Of the easiest hop and exchange, the easiest hop is lower in PBEsol, r²SCAN+rVV10 and RPBE.", "They agree on the sign of each energy that more than one of them gives."], "rates_per_second": {"about": "At 25, 100, 250 and 400 °C, for crossing one copy of that saddle from the site that its barrier counts from, by transition-state theory with no tunnelling or recrossing. Every method takes PBEsol's prefactors, which treat the adatom alone, on a held slab, as a quantum harmonic oscillator. The prefactors haven't been checked against measurements, and an error of 0.1 eV in a barrier changes a rate 49-fold at 25 °C and 5.6-fold at 400 °C.", "hopping, in the easiest direction": {"prefactor": "3.5e12, 3.5e12, 3.5e12, 3.5e12 (from vibrations of 3.6, 3.7 and 6.5 THz at the site, and 4.8 and 5.2 THz across the saddle)", "PBEsol": "1.6e-10, 4.9e-6, 6.4e-1, 4.4e2", "r²SCAN+rVV10": "1.5e-9, 3.0e-5, 2.3e0, 1.2e3", "RPBE": "9.5e-11, 3.3e-6, 4.8e-1, 3.5e2", "fastest_over_slowest": "16, 9.1, 4.8, 3.4"}, "exchange with a surface atom": {"prefactor": "3.5e12, 3.5e12, 3.5e12, 3.5e12 (assumed to be that for hopping in the easiest direction, so these rates may be tenfold off or more)", "PBEsol": "3.4e-14, 5.7e-9, 5.2e-3, 1.0e1", "r²SCAN+rVV10": "3.1e-14, 5.4e-9, 5.0e-3, 1.0e1", "RPBE": "1.4e-14, 2.8e-9, 3.1e-3, 7.0e0", "fastest_over_slowest": "2.4, 2, 1.7, 1.5"}}, "routes_in_PBEsol": {"barrier for hopping, in the easiest direction": "Routes of this height span the whole plane. On the corrected potential one of them has 2 moves, of 3.1 and 3.1 Å, and advances by (-3.1, 3.1) Å.", "barrier for exchange with a surface atom": "On the corrected potential the Mo atom that is pushed out ends 4.4 Å from where the adatom was."}, "sites_and_saddles_in_PBEsol": {"lowest site": {"place": "0.2 Å from a fourfold hollow", "nearest_neighbours_A": "1 Mo at 2.51, 3 Mo at 2.52, 1 Mo at 2.89", "height_over_the_clean_slab's_outermost_atom_A": 1.4, "most_displaced_atom_of_the_slab": "Mo, by 0.32 Å", "adatom's_Bader_charge_e": -0.25, "adatom's_Hirshfeld_moment_muB": 0.0, "change_in_the_work_function_eV": -0.21, "atoms_around_the_adatom_A": "Mo 0.00 0.00 0.00; Mo -1.49 -1.49 -1.36; Mo 1.49 1.50 -1.37; Mo -1.51 1.50 -1.36; Mo 1.50 -1.51 -1.36; Mo 0.01 0.01 -2.89"}, "saddle of the hop": {"energy_over_the_lowest_site_eV": 1.322, "nearest_neighbours_A": "2 Mo at 2.30, 1 Mo at 2.75", "height_over_the_clean_slab's_outermost_atom_A": 0.95, "most_displaced_atom_of_the_slab": "Mo, by 0.75 Å", "adatom's_Bader_charge_e": -0.12, "adatom's_Hirshfeld_moment_muB": 0.0, "change_in_the_work_function_eV": 0.02, "adatom's_rough_share_of_the_motion_along_the_path": 0.72, "atoms_around_the_adatom_A": "Mo 0.00 0.00 0.00; Mo -2.15 0.00 -0.81; Mo 2.15 -0.02 -0.81; Mo 0.00 1.52 -2.29; Mo 0.00 -1.54 -2.28; Mo 1.53 2.96 -0.94; Mo -1.54 2.97 -0.94; Mo 1.53 -2.99 -0.94; Mo -1.53 -2.99 -0.94"}, "saddle of the exchange": {"energy_over_the_lowest_site_eV": 1.539, "nearest_neighbours_A": "1 Mo at 2.36, 1 Mo at 2.49, 2 Mo at 2.65", "height_over_the_clean_slab's_outermost_atom_A": 0.55, "most_displaced_atom_of_the_slab": "Mo, by 1.56 Å, with its neighbours 1 Mo at 2.36, 1 Mo at 2.49, 1 Mo at 2.65, 1 Mo at 2.66 Å", "adatom's_Bader_charge_e": -0.14, "adatom's_Hirshfeld_moment_muB": 0.0, "change_in_the_work_function_eV": 0.11, "adatom's_rough_share_of_the_motion_along_the_path": 0.48, "atoms_around_the_adatom_A": "Mo 0.00 0.00 0.00; Mo 0.77 0.77 -2.09; Mo -1.76 -1.76 0.01; Mo 2.39 -1.04 -0.48; Mo -1.04 2.40 -0.49; Mo -2.36 0.61 -1.87; Mo 0.61 -2.36 -1.87; Mo 2.19 2.19 -0.57; Mo -0.88 -0.88 -3.56; Mo -2.53 -2.53 -2.09"}, "other site 1": {"energy_over_the_lowest_site_eV": 0.0, "place": "0.2 Å from a fourfold hollow", "nearest_neighbours_A": "1 Mo at 2.51, 3 Mo at 2.52, 1 Mo at 2.89", "height_over_the_clean_slab's_outermost_atom_A": 1.4, "most_displaced_atom_of_the_slab": "Mo, by 0.44 Å", "adatom's_Bader_charge_e": -0.25, "adatom's_Hirshfeld_moment_muB": 0.0, "change_in_the_work_function_eV": -0.21, "atoms_around_the_adatom_A": "Mo 0.00 0.00 0.00; Mo -1.49 -1.49 -1.36; Mo 1.50 1.49 -1.37; Mo 1.50 -1.51 -1.36; Mo -1.51 1.50 -1.36; Mo 0.01 0.01 -2.89"}}, "in_the_other_searches": {"r²SCAN+rVV10": {"lowest site": {"place": "a fourfold hollow", "nearest_neighbours_A": "1 Mo at 2.51, 1 Mo at 2.53, 2 Mo at 2.54, 1 Mo at 2.92", "size_of_the_adatom's_moment_muB": 0.1}, "saddle of the easiest hop": {"place": "a bridge", "nearest_neighbours_A": "2 Mo at 2.28", "size_of_the_adatom's_moment_muB": 0.0}}}, "clean_surface": {"work_function_eV": {"PBEsol": 4.1, "r²SCAN+rVV10": 4.1, "RPBE": 3.81}, "top_layer's_d_band_centre_from_the_Fermi_level_eV": {"PBEsol": {"Mo": -0.02}}, "largest_Hirshfeld_moment_of_an_atom_muB": {"PBEsol": 0.0, "r²SCAN+rVV10": 0.69, "RPBE": 0.0}}, "free_atom": {"moment_muB": {"PBEsol": 6.0, "r²SCAN+rVV10": 6.0, "RPBE": 6.0}}, "notes_on_the_results": {"doubts": ["At the other site 1 an atom far from the adatom has moved by 0.4 Å, so its energy probably depends on the cell's size.", "The clean slab is magnetic in r²SCAN+rVV10 (up to 0.69 μB on an atom), but not in PBEsol and RPBE. That magnetism may be an error of the functional, which its values then carry."]}, "run_times": ["r²SCAN+rVV10 relaxation of a bulk metal in the DFT code (1 atoms): 9 s on 8 vCPUs (AMD EPYC).", "r²SCAN+rVV10 relaxation of a clean slab (96 atoms): 3,451 s on 16 vCPUs (AMD EPYC).", "PBEsol relaxation of a bulk metal in the DFT code (1 atoms): 7 s on 8 vCPUs (AMD EPYC).", "PBEsol relaxation of a clean slab, 2 runs (96 atoms): 278 to 531 s each on 16 vCPUs (AMD EPYC).", "search for sites and paths on the learned potential PET-MAD-S v1.6.0 (97 atoms): 327 s on 8 vCPUs (Intel Xeon).", "PBEsol single points that steer the search in the DFT code, 9 runs (97 atoms): 44 to 288 s each on 16 vCPUs (AMD EPYC).", "search for sites and paths on the learned potential PET-MAD-S v1.6.0, corrected to the DFT points so far, 11 runs (97 atoms): 446 to 4,665 s each on 8 vCPUs (AMD EPYC, Intel Xeon).", "PBEsol points that settle a minimum, and its search for lower states, in the DFT code, 3 runs (97 atoms): 502 to 545 s each on 16 vCPUs (AMD EPYC).", "PBEsol points that settle a saddle, and its search for lower states, in the DFT code, 8 runs (97 atoms): 550 to 1,313 s each on 16 vCPUs (AMD EPYC).", "PBEsol single point of a clean slab, with the search for lower states, in the DFT code (96 atoms): 424 s on 16 vCPUs (AMD EPYC).", "PBEsol states of a free atom in the DFT code (1 atoms): 10 s on 8 vCPUs (AMD EPYC).", "PBEsol single points for the adatom's vibrations in the DFT code, 3 runs (97 atoms): 216 to 293 s each on 16 vCPUs (AMD EPYC).", "r²SCAN+rVV10 single point of a clean slab, with the search for lower states, in the DFT code (96 atoms): 1,305 s on 16 vCPUs (AMD EPYC).", "r²SCAN+rVV10 states of a free atom in the DFT code (1 atoms): 25 s on 8 vCPUs (AMD EPYC).", "r²SCAN+rVV10 points that settle a saddle, and its search for lower states, in the DFT code, 3 runs (97 atoms): 1,707 to 7,156 s each on 32 vCPUs (AMD EPYC, Intel Xeon).", "r²SCAN+rVV10 points that settle a minimum, and its search for lower states, in the DFT code, 2 runs (97 atoms): 1,462 to 1,594 s each on 32 vCPUs (AMD EPYC, Intel Xeon).", "r²SCAN+rVV10 single points that steer the search in the DFT code, 11 runs (97 atoms): 815 to 5,963 s each on 16 vCPUs (AMD EPYC, Intel Xeon).", "search for sites and paths on the learned potential PET-MAD-S v1.6.0, corrected to the DFT points so far, 15 runs (97 atoms): 916 to 2,493 s each on 16 vCPUs (AMD EPYC, Intel Xeon).", "r²SCAN+rVV10 points that settle a minimum, and its search for lower states, in the DFT code, 2 runs (97 atoms): 3,180 to 3,631 s each on 16 vCPUs (AMD EPYC, Intel Xeon).", "r²SCAN+rVV10 points that settle a saddle, and its search for lower states, in the DFT code, 9 runs (97 atoms): 3,530 to 15,351 s each on 16 vCPUs (AMD EPYC, Intel Xeon, Intel Xeon 6975P-C).", "r²SCAN+rVV10 points that settle a saddle, and its search for lower states, in the DFT code, 7 runs (97 atoms): 144 to 460 s each on one H100.", "r²SCAN+rVV10 single points that steer the search in the DFT code, 2 runs (97 atoms): 55 to 68 s each on one H100.", "r²SCAN+rVV10 points that settle a minimum, and its search for lower states, in the DFT code (97 atoms): 121 s on one H100.", "RPBE relaxation of a bulk metal in the DFT code (1 atoms): 7 s on 8 vCPUs (AMD EPYC).", "RPBE relaxation of a clean slab, 2 runs (96 atoms): 254 to 824 s each on 16 vCPUs (AMD EPYC).", "RPBE single point of a clean slab, with the search for lower states, in the DFT code (96 atoms): 613 s on 16 vCPUs (AMD EPYC).", "RPBE states of a free atom in the DFT code (1 atoms): 9 s on 8 vCPUs (AMD EPYC).", "RPBE points that settle a saddle, and its search for lower states, in the DFT code, 3 runs (97 atoms): 731 to 862 s each on 16 vCPUs (AMD EPYC).", "RPBE points that settle a minimum, and its search for lower states, in the DFT code, 2 runs (97 atoms): 836 to 958 s each on 16 vCPUs (AMD EPYC).", "PBEsol points that settle a saddle, and its search for lower states, in the DFT code, 2 runs (97 atoms): 68 to 73 s each on one H100.", "PBEsol single points for the adatom's vibrations in the DFT code, 2 runs (97 atoms): 23 to 29 s each on one H100.", "RPBE points that settle a saddle, and its search for lower states, in the DFT code, 2 runs (97 atoms): 54 to 95 s each on one H100."]}